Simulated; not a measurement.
{"formula": "TaPd12Ga3", "space_group": "P4/mmm", "property": "Bader charges", "method": {"name": "r²SCAN, with Bader's analysis of the density", "program": "our DFT code", "known_error": "In our tests on over 100 crystals, our DFT code's and VASP's mean charges of an element differed by 0.01 e in the median, and by about 0.3 e at most, in perchlorates, where our DFT code's match a calculation with all the electrons."}, "notes": ["Sites are numbered by element in the order of the structure's list, and are given only where an element's atoms differ by 0.05 e or more.", "A Bader charge is not an oxidation state: in a salt it's usually smaller, and in an alloy it also counts how the atoms share the space.", "Our own script averages the atoms' charges, and gives any maximum of the density on a bond between two like atoms of a non-metal or metalloid to those atoms.", "Electrons between the atoms, as in an electride, count as an atom's unless the density has a maximum there.", "The values leave out spin–orbit coupling."], "values": {"mean_charges_e": {"Ta": 1.67, "Pd": -0.31, "Ga": 0.67}, "charges_of_unlike_sites_e": {"Pd1": -0.46, "Pd2": -0.23, "Pd3": -0.25, "Pd4": -0.36, "Pd5": -0.26}, "mean_basin_volumes_Å3": {"Ta": 12.6, "Pd": 15.7, "Ga": 12.2}}, "structure": {"cell": {"a": 3.907, "c": 15.538}, "sites": [["Ta", "1a", 0, 0, 0], ["Pd", "1c", 0.5, 0.5, 0], ["Pd", "1d", 0.5, 0.5, 0.5], ["Pd", "2h", 0.5, 0.5, 0.2492], ["Pd", "4i", 0, 0.5, 0.1235], ["Pd", "4i", 0, 0.5, 0.3755], ["Ga", "1b", 0, 0, 0.5], ["Ga", "2g", 0, 0, 0.2584]], "relaxed_in": "r²SCAN", "starting_structure": "a calculated one from the Alexandria database"}, "ground_state": {"method": "r²SCAN", "program": "our DFT code", "energy_above_hull_meV_per_atom": 29, "magnetic_order": "none"}, "run_times": {"this_property": ["Our DFT code, r²SCAN single point with Bader charges (16 atoms, 864 k-points): 22 s on 16 vCPUs (AMD EPYC)."]}}